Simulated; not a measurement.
{"step": "NH3* → NH2* + H*", "face": "Co(0001)", "about": "Part of a network of reactions for the thermal atomic layer deposition of Co on itself. The slab was cut from the crystal at rev-vdW-DF2's lattice (a = 2.478, c = 4.003 Å), and is 6.0 Å thick, with its lowest 50% of atoms held. It's a magnet in rev-vdW-DF2, with up to 1.7 μB on an atom, and the learned potentials that proposed its structures take no spin. In rev-vdW-DF2's tests of this slab with Cl, CO and an adatom, a finer k-mesh than the energies' moved an energy of adsorption by up to 0.02 eV (1.2%), a wider cell (where the site was the same) by 0.01 eV (0.7%), and more held layers by 0.02 eV (0.9%), where the percentages are of those energies' mean size. r²SCAN+rVV10 makes the clean slab a stronger magnet than rev-vdW-DF2 does (1.80 μB an atom against 1.67), and can stand apart on it: counted from CH₄ and H₂, it puts a C atom 0.67 eV higher, against at most 0.13 on the pure metals without spin.", "method": "Plane-wave PAW DFT in our DFT code. rev-vdW-DF2 made the structures and vibrations, from starts that learned potentials proposed, and r²SCAN+rVV10, optB88-vdW and RPBE are single points on those structures. optB88-vdW is close kin to rev-vdW-DF2, so their agreement shows little, and RPBE has no dispersion, so it binds large fragments too weakly. A star marks what is adsorbed. Each fragment is alone in its cell on a clean face, where a film that grows is crowded and rough. Energies are electronic, with no zero-point energy unless they say so. The slab is Co64, with its lowest 32 atoms held, in a cell of 0.85 nm² by 22.5 Å, with a dipole correction. Its k-mesh is 2×2 shifted for structures and 3×3 shifted for energies, which are extrapolated from a Gaussian smearing of 0.2 eV. Each energy had a search for lower electronic states. rev-vdW-DF2's also tested for a magnet, and the other methods have spin only where it found one. Wavenumbers are with the slab held still, so by the reduced mass the stretch of a bond to one of its atoms is too low, by up to about half where that atom is much the lighter. Reactants and products are each at their lowest found, and apart, from runs that aren't among those timed here. Free molecules and solids were relaxed in rev-vdW-DF2 too, in cells and meshes of their own, and each method has one cutoff for them and the slab. Atoms count as bonded within 1.22 times the sum of their covalent radii plus 0.1 Å, and hollows of different stacking aren't told apart.", "search": "The learned potential PET-MAD began 18 scans and 40 guesses with the bonds half made, and refined the lowest, which it also tried at 24 other places. Another learned potential climbed from 32 copies of the lowest tops. DFT tried 2 of the lowest paths, and a lower one may exist. Moves between sites and conformers are taken to be faster than the step. One calculator jumped between all these structures, which is the likely cause of any warning on its trajectory's energy.", "known_errors": ["Against 15 barriers of small molecules on Ru, Rh, Ir and NiAl, derived from measurements (three are those of functionals that match molecular beams, one of them RPBE), the mean absolute error was 0.41 eV (46% of the mean size) in rev-vdW-DF2, 0.50 (55%) in r²SCAN+rVV10, 0.35 (39%) in optB88-vdW and 0.16 (18%) in RPBE. On average rev-vdW-DF2 put the 7 from the gas 0.56 eV (77%) too low, the 5 splittings on the surface 0.29 eV (31%) too low and the 3 recombinations 0.28 eV (22%) too high. In rev-vdW-DF2, 29 differences between them of over 0.2 eV (0.87 on average) were 58% off, and 86% had the right sign. So rev-vdW-DF2 missed our pass mark (0.2 eV and 25%, with differences under 50% off and 85% right in sign). RPBE met it. Trends between faces are barely tested. No measured case had a halogen, a precursor or a large ligand, or was on Mo or a silicide.", "A random 162 steps were searched again on PET-MAD alone, about three times as hard and from another seed. In rev-vdW-DF2 its top was over 0.1 eV lower (about 14% of a typical barrier) in 24, and that much higher in 11. Only 10 of the lower ones were converged saddles that lead to the products, and those were at most 0.5 eV lower.", "As a test of the program alone, VASP made r²SCAN+rVV10 single points on the same structures for 1099 steps of smaller fragments without spin. Its barriers differed from our DFT code's by a mean 0.004 eV (0.6% of their mean size), and by at most 0.03."], "outcome": "The top is a saddle that was converged on DFT's forces, with a negative curvature along its mode. DFT relaxations from its two sides gave the structures before and after it. Those could stop at 0.05 eV/Å, so either may be a shelf and no true minimum.", "top_above_the_reactants_eV": {"rev-vdW-DF2": 1.14, "r²SCAN+rVV10": 1.14, "optB88-vdW": 1.2, "RPBE": 1.34, "range": "0.20 eV, 17% of their mean size (0.06 eV without RPBE)"}, "top_above_the_free_molecule_eV": {"rev-vdW-DF2": 0.23, "r²SCAN+rVV10": 0.16, "optB88-vdW": 0.29, "RPBE": 0.93, "range": "0.77 eV, 191% of their mean size (0.13 eV without RPBE)", "signs": "agree"}, "reaction_energy_eV": {"rev-vdW-DF2": -0.07, "r²SCAN+rVV10": -0.19, "optB88-vdW": -0.04, "RPBE": 0.12, "range": "0.31 eV, 295% of their mean size (0.15 eV without RPBE)", "signs": "differ, but only by RPBE's"}, "rates": {"about": "By transition-state theory, at kT/h over the highest in free energy of the top and the two sides, with no tunnelling, diffusion or count of equivalent paths. Where two fragments meet, a constant is per site, and is to be multiplied by both coverages. The adsorbate's atoms vibrate harmonically on a rigid slab, with imaginary modes and those under 50 cm⁻¹ raised to that, which understates the entropy of what is loosely bound.", "°C": [200, 300, 400], "forward": {"rev-vdW-DF2_zero_point_change_to_the_top_eV": -0.18, "rev-vdW-DF2_prefactor_over_the_top_at_300_°C_per_s": "2.6e+12", "log10_rate_constant_per_s": {"rev-vdW-DF2": [2.2, 4.0, 5.3], "r²SCAN+rVV10": [2.2, 4.0, 5.3], "optB88-vdW": [1.6, 3.5, 4.8], "RPBE": [0.1, 2.3, 3.8], "range": [2.1, 1.7, 1.5], "range_without_RPBE": [0.6, 0.5, 0.5]}}, "backward": {"rev-vdW-DF2_zero_point_change_to_the_top_eV": -0.03, "rev-vdW-DF2_prefactor_over_the_top_at_300_°C_per_s": "2.2e+13", "log10_rate_constant_per_s": {"rev-vdW-DF2": [0.7, 3.0, 4.6], "r²SCAN+rVV10": [-0.6, 1.9, 3.7], "optB88-vdW": [0.4, 2.8, 4.4], "RPBE": [0.7, 3.0, 4.6], "range": [1.3, 1.1, 0.9], "range_without_RPBE": [1.3, 1.1, 0.9]}}, "from_the_gas": {"about": "Of an ideal gas that is trapped at every collision, and then either leaves or takes this step, on 15 sites a nm².", "collisions_per_site_and_s_at_10_Pa": [20000.0, 18000.0, 16000.0], "log10_chance_per_collision": {"rev-vdW-DF2": [-4.6, -4.2, -3.9], "r²SCAN+rVV10": [-3.8, -3.6, -3.4], "optB88-vdW": [-5.2, -4.7, -4.4], "RPBE": [-12.0, -10.3, -9.1], "range": [8.2, 6.7, 5.7], "range_without_RPBE": [1.4, 1.1, 1.0]}}}, "in_rev-vdW-DF2": {"apart": {"NH3*": "N to 1 Co", "H*": "H to 3 Co", "NH2*": "N to 2 Co"}, "along_the_path": {"before": {"eV_against_the_top_on_the_structures_mesh": -1.11, "parting_N1–H3_Å": 1.03, "bonded": "N to 1 Co"}, "top": {"eV_against_the_top_on_the_structures_mesh": 0.0, "parting_N1–H3_Å": 1.46, "bonded": "N to 2 Co; H to 1 Co"}, "after": {"eV_against_the_top_on_the_structures_mesh": -1.12, "parting_N1–H3_Å": 2.84, "bonded": "N to 2 Co; H to 3 Co"}}, "at_the_top": {"bonds_to_the_slab_Å": {"N1–Co(s)": [2.02, 2.06], "H3–Co(s)": [1.56]}, "own_bonds_Å": {"N1–H2": 1.03, "N1–H4": 1.03}, "bader_charge_e": -0.19, "bader_charges_e": {"N1": -1.02, "H2": 0.37, "H3": 0.08, "H4": 0.38}, "work_function_eV": {"clean": 5.21, "with_it": 4.44}, "d_band_centre_of_the_bonded_atoms_when_clean_eV": -1.39, "moment_of_the_cell_μB": {"clean": 106.89, "with_it": 106.14}, "largest_move_of_a_slab_atom_Å": 0.12, "wavenumbers_cm-1": "1121i 115 194 225 432 604 868 914 1504 1716 3302 3387", "structure_Å": "N1 0.00 0.00 1.73; H2 0.13 0.83 2.32; H3 -1.45 0.13 1.61; H4 0.05 -0.83 2.34; Co(s) -1.17 -0.04 0.09; Co(s) 1.28 -0.04 0.12"}}, "notes": ["No barrier was sought between the gas and its adsorbed state."], "run_times": ["a search for a fragment's poses with the learned potential PET-MAD (68 atoms): 150 s on 16 vCPUs (Intel Xeon).", "a search for a step's saddles with the learned potential PET-MAD (68 atoms): 646 s on 16 vCPUs (AMD EPYC).", "rev-vdW-DF2 search for a saddle and its ends in our DFT code, with the learned potential PET-MAD choosing the steps (68 atoms): 1,270 s on 16 vCPUs (AMD EPYC).", "rev-vdW-DF2 relaxation of a slab in our DFT code (64 atoms): 82 s on 16 vCPUs (Intel Xeon).", "rev-vdW-DF2 single point on a slab in our DFT code, with a search for lower electronic states, 3 runs (64 to 68 atoms): 138 to 346 s each on 16 vCPUs (Intel Xeon).", "r²SCAN+rVV10 single point on a slab in our DFT code, with a search for lower electronic states, 2 runs (64 to 68 atoms): 241 to 359 s each on 16 vCPUs (AMD EPYC).", "optB88-vdW single point on a slab in our DFT code, with a search for lower electronic states, 2 runs (64 to 68 atoms): 277 to 280 s each on 16 vCPUs (Intel Xeon).", "RPBE single point on a slab in our DFT code, with a search for lower electronic states, 2 runs (64 to 68 atoms): 124 to 223 s each on 16 vCPUs (AMD EPYC, Intel Xeon).", "searches for saddles and their ends with a learned potential, and not DFT (68 atoms): 14 s on one shared H100.", "rev-vdW-DF2 force constants of an adsorbate by finite differences in our DFT code (68 atoms): 427 s on 16 vCPUs (AMD EPYC)."]}